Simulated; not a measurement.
{"formula": "SrMgCo2Ge2", "space_group": "P-3m1", "property": "magnetocrystalline anisotropy and orbital moments", "method": {"name": "r²SCAN with spin–orbit coupling, in the projected form, by second variation, summed by tetrahedra", "program": "dft", "known_error": "On 20 ferromagnetic metals in our tests, given their measured structures and orders, it had the measured easy direction for 16 and the anisotropy constant within a factor of two for 10, but another order can reverse its sign. r²SCAN has no unique form for spins that can tilt. On 60 random magnets with small cells, in the DFT code but with smearing, older PAW data and coarser k-meshes, the spin–orbit part in its multicollinear form, which we trust less, differed from the projected form's by a median of 21%, and had the other sign for 6. In the projected form, second variation came within 10% of self-consistent runs for 56 of the 58 of those that had both."}, "notes": ["The anisotropy is for 0 K, and includes the dipolar energy. We haven't tested the orbital moments against measurements.", "The remaining notes are on the crystal's structure and ground state.", "r²SCAN puts the magnetic metals Cr, Fe and Co too low in energy beside many of their compounds, so one that has been made can seem unstable, most of all where that element is among its competing phases.", "r²SCAN can give a metal moments that are too large, or that the real one lacks, and can choose the wrong order."], "caution": "The crystal's structure or ground state is in some doubt; see the notes after the results.", "values": {"anisotropy_constant_MJ_per_m3": 0.11, "anisotropy_energy_meV_per_magnetic_atom": 0.036, "easy_axis": "a", "hard_axis": "[0.50 1 0.04]", "direction_is_clear_of_the_k_point_error": true, "orbital_moments_μB": {"spins along a": {"Co": 0.078}, "spins along [−0.08 −0.16 1]": {"Co": 0.069}}}, "structure": {"cell": {"a": 4.181, "c": 7.297}, "sites": [["Sr", "1a", 0, 0, 0], ["Mg", "1b", 0, 0, 0.5], ["Co", "2d", "1/3", "2/3", 0.3688], ["Ge", "2d", "1/3", "2/3", 0.7019]], "relaxed_in": "r²SCAN", "starting_structure": "a calculated one from the Alexandria database"}, "ground_state": {"method": "r²SCAN", "program": "dft", "energy_above_hull_meV_per_atom": 67, "magnetic_order": "antiferromagnetic"}, "notes_on_the_results": {"notes": ["In the calculated order, spins are opposed in 1/3 of the Co–Co pairs at 3.08 Å and in 2/3 at 4.18 Å. The real crystal's pattern can be another.", "Spin–orbit coupling is added to the collinear state by second variation. In r²SCAN the spin moments within atomic spheres are Co ±1.33 μB.", "The easiest direction is a. Spins along [−0.08 −0.16 1] cost 0.0362 meV per magnetic atom more, and along [0.50 1 0.04], the hardest, 0.1249. The barrier between the first two is K = 0.105 MJ/m³, to within about 0.013 from the k-points and how they are summed. The order has less symmetry than the crystal, and this is for the domain whose spins are reversed by the shortest step along [110] and kept by that along a.", "In meV per magnetic atom, the energy along [−0.08 −0.16 1] less that along a is made of +0.0338 from spin–orbit coupling in second variation with smearing, −0.0001 from removing the smearing and +0.0026 from the dipolar fields between the atoms (without a sample's shape). Half the change in each element's spin–orbit energy is Sr +0.0023, Mg −0.0010, Co +0.0114, Ge +0.0224. That splits what two elements cause together equally between them, and would add up to the first part if second order were exact.", "Orbital moments are means over a site's atoms, projected on orthogonalised (Löwdin) atomic orbitals, in second variation, and positive where parallel to the atom's spin.", "The dipolar part is summed over the spin density of the run without spin–orbit coupling. It leaves out each atom's field on itself, taking an atom to be all the points that lie nearest to it. With touching spheres as the atoms, it would be +0.0025 meV per magnetic atom, in place of +0.0026.", "In its projected form, r²SCAN sees the spin density only along the direction that is being tested, so a tilt of the spins away from that direction has no exchange field.", "The finest k-mesh has 1,800 points. The directions' energies are summed on it by tetrahedra, which have no smearing but converge more slowly with the k-mesh. The density, the spin and orbital moments and the elements' shares have a Gaussian smearing of 0.1 eV. The PAW data and the cutoff, of 561 eV, are the defaults of the DFT code.", "The remaining notes are on the crystal's structure and ground state.", "In its magnetic order, a distortion strains the crystal by up to 0.4% and shifts atoms by up to 0.02 Å, which is averaged out in the structure that is given."]}, "run_times": {"this_property": ["r²SCAN single point (12 atoms, 225 k-points, spin-polarised): 52 s on 8 vCPUs (Intel Xeon).", "NumPy and SciPy, dipolar sum over the spin density: 8 s on 8 vCPUs (Intel Xeon).", "r²SCAN single point with force-theorem magnetic anisotropy, continued from the converged state (12 atoms, 225 k-points, 1,800-point k-mesh for the non-self-consistent bands, spin-polarised): 14 min on 8 vCPUs (Intel Xeon).", "Together these used 2.1 vCPU-hours."]}}